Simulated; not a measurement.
{"formula": "TaNiB", "space_group": "P2_1/m", "property": "relaxed structure and formation energy", "method": {"name": "r²SCAN", "program": "dft", "known_error": "On alloys and other crystals with few anions or none in our tests, it missed measured formation enthalpies by 0.05 eV per atom and volumes by 1.5% on average. Its competing phases and elements may have used any of our builds. Put on one zero, their energies agreed within 0.13 meV per atom in nine of ten, but about one magnetic run in fifty ended in another state."}, "notes": ["A learned potential took the relaxation's first steps, and DFT finished it. No distortion of lower symmetry was looked for, except any that an order of spins or orbitals brings, so the crystal may be unstable against one.", "The values with spin–orbit coupling rest on a further run, with no atom moved. All the others leave it out.", "The hull is built from a list of measured and predicted phases of these elements, in the same method. Most of those were relaxed by a learned potential and then loosely by DFT, which in a few left the potential's cell as it was.", "In our tests the cohesive energies of 22 transition metals missed by 0.4 eV per atom on average, and a compound carries its elements' errors in proportion.", "The states at the Fermi level are averaged over about 0.1 eV.", "A label such as Ta1 counts that element's sites, in the structure's order.", "The formation energy is relative to bcc Ta, ferromagnetic fcc Ni and α-rhombohedral B."], "values": {"formation_energy_eV_per_atom": -0.65, "energy_above_hull_meV_per_atom": 20, "cohesive_energy_eV_per_atom": 6.92, "band_gap_eV": 0.0, "states_at_fermi_level_per_eV_per_atom": 0.3, "unenhanced_sommerfeld_coefficient_mJ_per_K2_per_mol_of_atoms": 0.72, "density_g_per_cm3": 12.77, "volume_Å3_per_atom": 10.86, "magnetic_order": "none", "formation_energy_with_spin_orbit_eV_per_atom": -0.65, "band_gap_with_spin_orbit_eV": 0.0, "states_at_fermi_level_with_spin_orbit_per_eV_per_atom": 0.3, "dimensions_of_bonding": 3, "is_polar": false, "nearest_neighbours_Å": {"Ni–B": 2.14, "Ta–B": 2.4}, "neighbours": {"Ta1": "5 B (1 at 2.40, 2 at 2.43 and 2 at 2.44 Å), 7 Ni at 2.58 to 2.70 Å and 3 Ta (1 at 3.04, 1 at 3.05 and 1 at 3.07 Å)", "Ta2": "5 B (2 at 2.41, 2 at 2.42 and 1 at 2.45 Å), 5 Ni (2 at 2.63, 2 at 2.66 and 1 at 2.76 Å) and 5 Ta at 2.96 to 3.09 Å", "Ta3": "5 B (2 at 2.41, 1 at 2.42 and 2 at 2.44 Å), 6 Ni at 2.61 to 2.83 Å and 4 Ta (2 at 2.93, 1 at 3.05 and 1 at 3.09 Å)", "Ni1": "4 B (2 at 2.19 and 2 at 2.22 Å), 3 Ni (1 at 2.43 and 2 at 2.44 Å) and 5 Ta (2 at 2.61, 2 at 2.62 and 1 at 2.63 Å) [NiB₄ tetrahedron, angles 97 to 118°]", "Ni2": "4 B (2 at 2.14, 1 at 2.26 and 1 at 2.29 Å), 2 Ni at 2.48 Å and 6 Ta at 2.58 to 2.76 Å [NiB₄ tetrahedron, angles 97 to 117°]", "Ni3": "4 B (2 at 2.18, 1 at 2.22 and 1 at 2.26 Å), 1 Ni at 2.43 Å and 7 Ta at 2.63 to 2.83 Å [NiB₄ tetrahedron, angles 96 to 116°]", "B1": "5 Ni (2 at 2.18, 2 at 2.19 and 1 at 2.22 Å) and 4 Ta (1 at 2.40, 2 at 2.41 and 1 at 2.42 Å)", "B2": "3 Ni (2 at 2.22 and 1 at 2.26 Å) and 6 Ta (2 at 2.42, 2 at 2.43 and 2 at 2.44 Å)", "B3": "4 Ni (2 at 2.14, 1 at 2.26 and 1 at 2.29 Å) and 5 Ta (2 at 2.41, 2 at 2.44 and 1 at 2.45 Å)"}, "lowest_mixture_of_other_formulas": [{"formula": "TaB", "space_group": "Cmcm", "share_of_atoms": 0.529, "formation_energy_eV_per_atom": -0.884, "structure_is_from": "the Materials Project"}, {"formula": "Ta3Ni20B6", "space_group": "Fm-3m", "share_of_atoms": 0.333, "formation_energy_eV_per_atom": -0.379, "structure_is_from": "the Materials Project"}, {"formula": "TaNi3", "space_group": "I4/mmm", "share_of_atoms": 0.138, "formation_energy_eV_per_atom": -0.341, "structure_is_from": "the Materials Project"}], "energy_above_that_mixture_meV_per_atom": -9}, "structure": {"cell": {"a": 5.836, "b": 3.335, "c": 10.041, "beta": 90.36}, "sites": [["Ta", "2e", 0.0303, 0.25, 0.2109], ["Ta", "2e", 0.5321, 0.25, 0.1206], ["Ta", "2e", 0.6541, 0.25, 0.4205], ["Ni", "2e", 0.002, 0.25, 0.5887], ["Ni", "2e", 0.1429, 0.25, 0.9625], ["Ni", "2e", 0.6359, 0.25, 0.7022], ["B", "2e", 0.2402, 0.25, 0.4177], ["B", "2e", 0.2648, 0.25, 0.7497], ["B", "2e", 0.7587, 0.25, 0.9161]], "relaxed_in": "r²SCAN", "before_relaxation": {"source": "a calculated one from the Alexandria database", "space_group": "P2_1/m", "cell": {"a": 5.883, "b": 3.353, "c": 10.113, "beta": 90.34}, "sites": [["Ta", "2e", 0.0309, 0.25, 0.2108], ["Ta", "2e", 0.5329, 0.25, 0.1205], ["Ta", "2e", 0.6541, 0.25, 0.4203], ["Ni", "2e", 0.002, 0.25, 0.5887], ["Ni", "2e", 0.1439, 0.25, 0.9628], ["Ni", "2e", 0.635, 0.25, 0.7019], ["B", "2e", 0.2413, 0.25, 0.4173], ["B", "2e", 0.2643, 0.25, 0.7498], ["B", "2e", 0.7572, 0.25, 0.9154]]}}, "notes_on_the_results": {"notes": ["The crystal lies 20 meV per atom above another structure of this formula, one from our own calculations in space group Pnma. That structure has a formation energy of −0.670 eV per atom and 10.8 Å³ per atom, and is listed with 12 atoms in its primitive cell. On its own mesh of k-points, that structure's gap is zero in r²SCAN.", "Another structure of this formula, one from the Materials Project in space group Cmcm, lies 11 meV per atom above the crystal.", "No lower state came from starting with parallel or opposed spins."]}, "run_times": {"relaxation_and_ground_state": ["The learned potential PET-OMat, first guess at the structure, which DFT may not use (18 atoms): 7 s on 4 vCPUs (AMD EPYC).", "r²SCAN single point, 2 runs (18 atoms): 18 s (48 k-points, spin-polarised) and 20 s (162 k-points, light settings) on 4 vCPUs (Intel Xeon).", "r²SCAN single point, 11 runs: from 9 s (18 atoms, 198 k-points, light settings) to 54 s (36 atoms, 90 k-points, spin-polarised, light settings) on 16 vCPUs (Intel Xeon), summing to 4.0 min.", "r²SCAN relaxation (18 atoms, 192 k-points, 6 steps): 20 s on 16 vCPUs (Intel Xeon).", "r²SCAN single point with band energies (18 atoms, 224 k-points, bands at 324 k-points): 27 s on 16 vCPUs (Intel Xeon).", "r²SCAN single point with density of states (18 atoms, 120 k-points, 960-point k-mesh for the density of states): 21 s on 16 vCPUs (Intel Xeon).", "r²SCAN+SOC single point with density of states (18 atoms, 120 k-points, 960-point k-mesh for the density of states): 99 s on 16 vCPUs (Intel Xeon).", "Together these used 1.9 vCPU-hours."]}}